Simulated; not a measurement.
{"formula": "Ca(BF4)2", "space_group": "C2/m", "property": "relaxed structure and formation energy", "method": {"name": "r²SCAN+rVV10", "program": "dft", "known_error": "On layered crystals in our tests, it missed measured formation enthalpies by 0.08 eV per atom and volumes by 1.9% on average; but in 131 F-rich crystals, r²SCAN+rVV10, mostly without a U, made every volume smaller than the measured one, by 6% on average. Its competing phases and elements may have used any of our builds. Put on one zero, their energies agreed within 0.13 meV per atom in nine of ten, but about one magnetic run in fifty ended in another state."}, "notes": ["A learned potential took the relaxation's first steps, and DFT finished it. No distortion of lower symmetry was looked for, except any that an order of spins or orbitals brings, so the crystal may be unstable against one.", "The hull is built from a list of measured and predicted phases of these elements, in the same method. Most of those were relaxed by a learned potential and then loosely by DFT, which in a few left the potential's cell as it was.", "A label such as F1 counts that element's sites, in the structure's order.", "The formation energy is relative to fcc Ca, α-rhombohedral B and F₂ molecules.", "The gap of a halide in r²SCAN+rVV10 is typically 25 to 35% too narrow, by our tests."], "structure": {"cell": {"a": 9.242, "b": 4.888, "c": 5.656, "beta": 111.62}, "sites": [["Ca", "2a", 0, 0, 0], ["B", "4i", 0.203, 0, 0.6907], ["F", "4i", 0.161, 0, 0.4261], ["F", "4i", 0.3651, 0, 0.8086], ["F", "8j", 0.1395, 0.2281, 0.7676]], "relaxed_in": "r²SCAN+rVV10", "before_relaxation": {"source": "a calculated one from the Alexandria database", "space_group": "C2/m", "cell": {"a": 9.606, "b": 5.222, "c": 5.638, "beta": 110.11}, "sites": [["Ca", "2a", 0, 0, 0], ["B", "4i", 0.2003, 0, 0.6888], ["F", "4i", 0.1571, 0, 0.4206], ["F", "4i", 0.3555, 0, 0.7962], ["F", "8j", 0.1385, 0.2162, 0.7702]]}}, "values": {"formation_energy_eV_per_atom": -3.436, "energy_above_hull_meV_per_atom": 53, "cohesive_energy_eV_per_atom": 5.43, "band_gap_eV": 9.24, "gap_is_direct": false, "least_direct_gap_eV": 9.28, "density_g_per_cm3": 2.99, "volume_Å3_per_atom": 10.8, "magnetic_order": "none", "dimensions_of_bonding": 3, "is_polar": false, "nearest_neighbours_Å": {"B–F": 1.4, "Ca–F": 2.32}, "neighbours": {"Ca": "10 F (2 at 2.32, 4 at 2.43 and 4 at 2.78 Å)", "B": "4 F at 1.40 Å", "F1": "1 B at 1.40 Å and 1 Ca at 2.32 Å", "F2": "1 B at 1.40 Å and 2 Ca at 2.78 Å", "F3": "1 B at 1.40 Å and 1 Ca at 2.43 Å"}, "shortest_distances_of_other_pairs_Å": {"Ca–B": 3.0}, "lowest_mixture_of_other_formulas": [{"formula": "BF3", "space_group": "P2_1/c", "share_of_atoms": 0.727, "formation_energy_eV_per_atom": -3.015, "structure_is_from": "the Materials Project"}, {"formula": "CaF2", "space_group": "Fm-3m", "share_of_atoms": 0.273, "formation_energy_eV_per_atom": -4.289, "structure_is_from": "the Materials Project"}], "energy_above_that_mixture_meV_per_atom": -74}, "measured": ["Measured on CaB2F8 (Pbca): volume 12.56 Å³/atom (diffraction)."], "notes_on_the_results": {"notes": ["Through its 10 F, Ca shares edges with 2 Ca and 2 B, and corners with 6 B. Through its 4 F, B shares an edge with 1 Ca, and corners with 3 Ca.", "The crystal lies 53 meV per atom above another structure of this formula, in space group Pbca. That structure has a formation energy of −3.489 eV per atom and 11.9 Å³ per atom, and is listed with 88 atoms in its primitive cell. On its own mesh of k-points, that structure's gap is 9.4 eV in r²SCAN+rVV10. The Materials Project or the COD lists a sample in that space group.", "No moments survive from a start with parallel spins.", "The band gap is indirect, from a point near k = (0.27, 0, −0.29) to Γ. The least direct gap lies at Γ. Here k is in the reciprocal axes of the conventional cell."]}, "run_times": {"relaxation_and_ground_state": ["The learned potential PET-MAD, first guess at the structure, which DFT may not use (11 atoms): 9 s on 4 vCPUs (Intel Xeon).", "r²SCAN+rVV10 single point (11 atoms, 72 k-points, spin-polarised): 13 s on 4 vCPUs (Intel Xeon).", "r²SCAN+rVV10 single point (11 atoms, 360 k-points): 4 s on 16 vCPUs (AMD EPYC).", "r²SCAN+rVV10 relaxation (11 atoms, 72 k-points, 8 steps): 7 s on 16 vCPUs (Intel Xeon).", "r²SCAN+rVV10 single point with band energies (11 atoms, 72 k-points, bands at 158 k-points): 8 s on 16 vCPUs (Intel Xeon).", "r²SCAN+rVV10 single point with band energies (11 atoms, 72 k-points, bands at 21 k-points): 6 s on 4 vCPUs (Intel Xeon).", "Together these used 6.9 vCPU-minutes."]}}